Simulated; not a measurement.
{"formula": "AgPtO2", "space_group": "C2/m", "property": "Bader charges", "method": {"name": "r²SCAN, with Bader's analysis of the density", "program": "our DFT code", "known_error": "In our tests on over 100 crystals, our DFT code's and VASP's mean charges of an element differed by 0.01 e in the median, and by about 0.3 e at most, in perchlorates, where our DFT code's match a calculation with all the electrons."}, "notes": ["A Bader charge is not an oxidation state: in a salt it's usually smaller, and in an alloy it also counts how the atoms share the space.", "Our own script averages the atoms' charges, and gives any maximum of the density on a bond between two like atoms of a non-metal or metalloid to those atoms.", "The values leave out spin–orbit coupling.", "The remaining notes are on the crystal's structure and ground state.", "r²SCAN puts Cu's and Ag's filled d levels too high, so such a compound's gap is typically 0.8 to 1.5 eV too narrow, and can close."], "caution": "The crystal's structure or ground state is in some doubt; see the notes after the results.", "structure": {"cell": {"a": 10.624, "b": 3.081, "c": 6.453, "beta": 94.83}, "sites": [["Ag", "4i", 0.1387, 0, 0.449], ["Pt", "4i", 0.3842, 0, 0.0557], ["O", "4i", 0.069, 0, 0.7526], ["O", "4i", 0.1833, 0, 0.1291]], "relaxed_in": "r²SCAN", "starting_structure": "a calculated one from the Alexandria database"}, "values": {"mean_charges_e": {"Ag": 0.58, "Pt": 1.24, "O": -0.91}, "mean_basin_volumes_Å3": {"Ag": 18.0, "Pt": 14.2, "O": 10.2}}, "ground_state": {"method": "r²SCAN", "program": "our DFT code", "energy_above_hull_meV_per_atom": 51, "magnetic_order": "none"}, "notes_on_the_results": {"notes": ["The remaining notes are on the crystal's structure and ground state.", "Another structure of this formula, one from the Materials Project in space group P2/m, lies 28 meV per atom below the crystal."]}, "run_times": {"this_property": ["Our DFT code, r²SCAN single point with Bader charges (8 atoms, 384 k-points): 19 s on 4 vCPUs (AMD EPYC)."]}}